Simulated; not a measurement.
{"formula": "Y3BiO7", "space_group": "P-1", "property": "point defect", "of": {"defect": "Mg on Y's site", "site": ["Y", "2i", 0.462, 0.9944, 0.2516]}, "method": {"name": "HSE06 supercell at one k-point, with the atoms held where r²SCAN left them after a search in PBEsol, and corrected for its size", "program": "VASP 6.6.1, with our DFT code for the band gap and the permittivities, and pydefect 0.10.1 for the correction", "known_error": "Only two deep acceptors' levels were checked, which were 0.06 and 0.13 eV deeper than measured; it binds localised holes less deeply than our study in r²SCAN, by up to 2 eV in the widest gaps."}, "notes": ["Charges from +1 to −1 were calculated, in a supercell of 66 atoms whose images lie 9.9 Å apart. There, at one mean-value k-point, away from Γ, VASP relaxed twelve defect structures with PBEsol, and then, with r²SCAN, the best at each charge that the defect held. A relaxation stops, often at its first step in the second functional, once it is predicted to gain under 4 meV more in the first or 8 meV in the second, and that gain is counted. One that runs out of steps may have up to 50 meV left. The size correction (after Kumagai and Oba) uses a static permittivity of 15 to 21 by axis. Of three sites it is on the one that is lowest at a charge of −1, by 0.55 and 0.65 eV in PBEsol. Its other charges were started only there, and on another site its levels may differ.", "This Mg has no valence electron left to give once the defect's charge is −1, so at +1 the further holes are on the host's atoms. Only the nearest neighbours are listed, so longer bonds may be left out.", "In such a compound of Bi, HSE06's gap may be too wide as well as too narrow, and the levels' depths err with it.", "The remaining notes are on the crystal's structure and ground state.", "The gap in r²SCAN is typically 20 to 30% too narrow, by our tests."], "caution": "Some of these results are doubtful; see the notes after them.", "values": {"host_band_gap_eV": 3.05, "stable_charges": [1, -1], "transition_levels": [{"charges": "+1/-1", "above_valence_band_eV": 0.95, "below_conduction_band_eV": 2.1}]}, "structure": {"cell": {"a": 6.497, "b": 6.488, "c": 7.643, "alpha": 73.1, "beta": 89.69, "gamma": 81.3}, "sites": [["Y", "2i", 0.2651, 0.4768, 0.3869], ["Y", "2i", 0.271, 0.4629, 0.8827], ["Y", "2i", 0.462, 0.9944, 0.2516], ["Bi", "1a", 0, 0, 0], ["Bi", "1b", 0, 0, 0.5], ["O", "2i", 0.0672, 0.6517, 0.6206], ["O", "2i", 0.0741, 0.6708, 0.0366], ["O", "2i", 0.1209, 0.9013, 0.2754], ["O", "2i", 0.2964, 0.0712, 0.5145], ["O", "2i", 0.2996, 0.0759, 0.9517], ["O", "2i", 0.4436, 0.3515, 0.1671], ["O", "2i", 0.4545, 0.3624, 0.6555]], "relaxed_in": "r²SCAN", "starting_structure": "a guess, made by putting other elements into another crystal's structure, and relaxing or resizing it with learned potentials"}, "ground_state": {"method": "r²SCAN", "program": "our DFT code", "energy_above_hull_meV_per_atom": 0, "magnetic_order": "none"}, "notes_on_the_results": {"notes": ["VASP then ran HSE06 on three of the defect's structures and on the perfect cell, with the atoms held. Those are the states that were stable in r²SCAN or might become so, and the hybrid hasn't tested any other charge. The valence-band top is the perfect cell's highest level, moved by r²SCAN's step from its k-point to the true top, and the gap of 3.0 eV is HSE06's by our DFT code. These values leave out spin–orbit coupling, which widens the ground state's gap by 0.04 eV.", "As the Fermi level rises through the gap, the defect's charge goes from +1 to −1. (+1/−1) lies 0.95 eV above the valence-band top and 2.10 eV below the conduction-band bottom. It takes more than one electron at once (negative U), and there the charge 0 lies 0.11 eV higher.", "Counting from the valence-band top, the study from r²SCAN's energies, in the same gap, has (+1/0) unsettled at 0.70 eV; (0/−1) at 1.02 eV. That study's energy at a charge of 0 isn't plain r²SCAN's, whose self-interaction tends to spread a carrier. The trapped hole's energy is taken from its orbital, as calculated in the same structure without that carrier.", "At a charge of −1, it has 7 O at 2.05 to 2.59 Å, where Y had 7 O at 2.20 to 2.42 Å. At a charge of +1, it has 6 O at 1.93 to 2.51 Å, where Y had 7 O at 2.20 to 2.42 Å (of which 1 O is now 2.65 Å away), and lies 0.3 Å off the site, and one O atom has moved 1.4 Å off its site, and two O have formed a bond of 1.49 Å.", "At a charge of +1, HSE06 leaves a force of 1.1 eV/Å, net of any in the perfect cell, on an atom, so that state might gain up to some tenths of an eV by relaxing. With self-interaction taken out, the study in r²SCAN traps a hole 1.02 eV from the valence-band top, at a charge of 0. Methods can differ by half an eV or more on such a carrier, even on one structure.", "The remaining notes are on the crystal's structure and ground state.", "Learned potentials relaxed some other structures of this formula and put them higher, and DFT didn't calculate them, so one may still be lower."]}, "run_times": {"this_property": ["Our DFT code, r²SCAN single point (22 atoms, 36 k-points): 11 s on 4 vCPUs (AMD EPYC).", "Our DFT code, HSE06 single point with band energies (22 atoms, 36 k-points, bands at 1 k-point): 3.3 min on 16 vCPUs (AMD EPYC).", "Our DFT code, r²SCAN single point with band energies (22 atoms, 75 k-points, bands at 4 k-points): 8 s on 16 vCPUs (AMD EPYC).", "Our DFT code, r²SCAN DFPT Γ-point phonons, permittivity and Born charges with their ground state (22 atoms, 60 k-points, further k-points of its own for the field's response): 93 s on 16 vCPUs (AMD EPYC).", "pydefect, finite-size charge corrections, 23 runs: 2 to 6 s each on 4 vCPUs, summing to 67 s.", "Its runs, timed or not, include those on the perfect crystal, and the semilocal search for the defect's structures."]}}